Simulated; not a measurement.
{"material": "amorphous SiO₂/largely crystalline HfO₂ with an oxide layer of 50% Al and 50% Sc", "family": "dipole layers between amorphous silica and largely crystalline hafnia", "design": {"dopant": "Sc", "codopant": "Al", "share": 50}, "added_cations_1e14_per_cm2": {"Al": 3.63, "Sc": 3.63}, "method": "Learned potentials made this structure. NEP89 quenched the two films, and PET-MAD relaxed them, and then, with every mass set to 25 u, melted the middle of the stack at 5000 K, held it at 3200 K for 4.5 ps, cooled it to 1400 K in 9 ps and then to 100 K, and relaxed it. r²SCAN at 500 eV (PAW, Γ point, dipole correction) then relaxed it for up to 12 steps, towards 0.12 eV/Å. Atoms tagged 0 stayed where the potentials put them, and those tagged 2 moved as one body. The undoped stacks' and crystalline oxides' values were calculated beforehand in the DFT code, with the same PAW files. A threshold shift is the vacuum step of a blank, which is the same stack with a layer of HfO₂, less this stack's.", "check_against_measurements": "This method missed its check: for six elements, differences between mean shifts were 0.32 V off, where 0.25 was allowed and predicting no change gives 0.44. That supports a large change's direction, and not its size. The other quantities are unchecked. Measured with Al alone, in other stacks: +40 mV for each 10¹⁴/cm² (Suarez-Segovia et al., IEEE Electron Device Letters), and +0.12 V for 0.56 nm of its oxide (Zheng et al., IEEE Transactions on Electron Devices, 2022). Measured with Sc alone, in other stacks: −0.05 V for a whole film of its oxide, with fixed charge taken out (Adachi et al., ECS Transactions 11(4), 157, 2007).", "limits": "There is no silicon channel, gate metal or fixed charge, and the layer was put at the interface by hand. The potentials have no explicit long-range electrostatics. PET-MAD's energies favour large dipoles more than r²SCAN's do, so it probably exaggerates differences between layers. The slab's free faces can set its gap. The melt's height is fixed by an assumed volume for each oxide, which the added thickness mostly repeats.", "note": "This is one small glass. Its step scatters from glass to glass by 0.6 to 1.2 V, depending on the layer, so only the mean of many is a prediction. A state's shares are as the DFT code divides it among the atoms, and another division would give other shares.", "zero_of_the_shifts": "The blank only adds HfO₂ to HfO₂, which should shift nothing, yet its vacuum step lies 0.26 ± 0.05 V from that of the stack with no layer, for an unknown cause. So the zero of these shifts is unsure by about that much, and those from the blank were mostly more negative than the measured ones. This layer's mean shift is negative from the blank and positive from the stack with no layer, so the calculation doesn't show which way it moves a threshold.", "threshold_shift_of_all_cells_V": {"mean": -0.108, "standard_error": 0.071, "cells": 127, "mean_from_the_stack_with_no_layer": 0.156}, "r2SCAN": {"vacuum_step_hafnia_less_silica_eV": -0.253, "slab_gap_eV": 4.084, "highest_filled_state_shares": {"O": 0.95, "Si": 0.0, "Hf": 0.04, "Al": 0.0, "Sc": 0.0}, "lowest_empty_state_shares": {"O": 0.42, "Si": 0.01, "Hf": 0.53, "Al": 0.02, "Sc": 0.03}, "threshold_shift_V": -0.543, "largest_force_left_eV_per_angstrom": 0.091, "dopants": {"Al": {"effective_coordination_number": 4.09, "oxygen_bond_angstrom": 1.777, "share_of_its_oxygens_on_Si": 0.4, "share_of_its_oxygens_on_Hf": 0.47}, "Sc": {"effective_coordination_number": 3.97, "oxygen_bond_angstrom": 2.032, "share_of_its_oxygens_on_Si": 0.56, "share_of_its_oxygens_on_Hf": 0.44}}, "Si_O_Si_bridges": 40, "oxygens_on_one_Si": 15, "O_O_bonds": 0}, "structure_from_the_learned_potentials": {"cell_angstrom": [10.5, 10.5, 29.0], "elements": "O Si O O Si O O O Si O O O Si Si O O Si O O Si Si Si O O O O O O O Si Si O O Si O Si Si O Si O O O O O O O Si O O Si O Si O Si O Si O O O Si O O O Si O O Si Si O O O O O O Hf O O Hf O Hf O Hf O O Hf O O O O O O Hf O O Hf Hf O O Hf O Hf O O O O O O Hf Hf Hf O Hf O Hf Hf O Hf O O O O Hf O O O Hf Hf O O Hf O O O Hf O O Hf O O O Hf O O O O Al O O O O O O O Sc O Sc Al Sc Al O O O Al Sc", "tags": "11101001111001111000000001101101110011010000100011111010011010010000101122212222121121212211212111112211211111222112112211221221122212111222122111111111111111111111", "positions_angstrom": [[4.523, 1.286, 15.516], [9.178, 8.833, 14.089], [6.093, 6.195, 9.422], [5.727, 4.44, 7.543], [4.725, 2.813, 16.039], [9.86, 3.636, 6.144], [4.069, 10.345, 7.882], [7.496, 1.26, 11.272], [2.038, 1.034, 11.174], [6.827, 3.718, 9.833], [0.28, 7.769, 11.658], [3.89, 1.062, 5.54], [5.192, 7.603, 6.328], [7.213, 2.086, 9.872], [0.97, 5.487, 10.569], [3.325, 5.661, 9.293], [1.797, 6.287, 9.434], [2.062, 2.992, 5.892], [9.553, 6.292, 6.301], [6.739, 4.906, 8.701], [4.602, 10.347, 6.337], [10.162, 10.208, 6.769], [0.714, 2.523, 8.08], [4.682, 3.587, 5.455], [3.867, 2.398, 7.798], [6.447, 6.283, 12.267], [2.125, 1.707, 12.618], [0.279, 1.008, 5.972], [8.752, 2.089, 9.219], [8.59, 8.8, 9.607], [3.622, 2.554, 6.178], [2.68, 7.822, 12.673], [6.025, 3.456, 15.374], [8.8, 0.384, 11.816], [6.201, 0.14, 6.504], [4.479, 6.776, 9.171], [6.303, 7.149, 10.964], [0.721, 1.613, 10.408], [4.22, 1.172, 8.824], [3.314, 1.185, 10.147], [7.399, 4.626, 5.567], [4.439, 8.884, 5.63], [8.222, 4.952, 8.014], [5.248, 6.187, 5.533], [5.834, 1.405, 9.242], [1.017, 6.368, 8.009], [5.783, 4.693, 5.951], [9.318, 7.638, 8.637], [2.924, 9.699, 15.657], [0.107, 6.148, 11.803], [6.886, 8.039, 19.633], [4.428, 10.241, 16.01], [8.595, 9.642, 12.826], [8.778, 4.847, 6.468], [9.286, 9.952, 10.514], [7.301, 9.563, 7.007], [8.658, 9.953, 6.228], [9.077, 5.748, 11.767], [7.6, 7.991, 10.624], [10.303, 7.266, 7.393], [9.75, 1.401, 12.617], [10.142, 0.188, 8.324], [4.367, 7.405, 7.698], [1.808, 8.375, 11.453], [7.586, 9.566, 8.61], [0.325, 8.695, 6.739], [10.347, 1.604, 9.091], [0.586, 2.57, 6.464], [0.007, 6.194, 15.928], [6.732, 8.081, 6.605], [8.342, 7.442, 14.09], [4.831, 7.714, 10.493], [8.702, 9.386, 21.53], [5.203, 6.664, 21.729], [1.704, 8.138, 23.115], [9.916, 9.904, 17.631], [3.445, 1.742, 23.539], [10.45, 0.301, 22.009], [5.196, 4.134, 21.533], [10.45, 5.55, 22.016], [6.946, 5.204, 19.92], [5.205, 8.137, 23.12], [3.407, 5.339, 19.87], [7.477, 9.941, 17.514], [6.951, 0.3, 22.016], [10.312, 7.978, 19.566], [6.949, 1.739, 23.544], [6.834, 0.104, 19.835], [10.453, 9.433, 23.482], [1.701, 6.663, 21.727], [6.976, 2.746, 19.426], [8.78, 3.724, 19.51], [1.7, 1.414, 21.723], [6.931, 6.219, 16.222], [8.697, 2.886, 23.12], [1.566, 8.98, 19.413], [3.324, 0.054, 19.982], [3.382, 8.007, 19.258], [6.852, 6.419, 18.303], [1.936, 10.454, 17.977], [1.697, 2.885, 23.116], [6.956, 9.433, 23.492], [1.787, 9.952, 11.342], [0.066, 2.787, 19.734], [3.452, 6.993, 23.539], [4.868, 10.4, 17.661], [3.243, 2.811, 19.752], [5.023, 3.851, 19.434], [6.588, 1.213, 18.103], [1.037, 9.72, 16.336], [10.449, 1.738, 23.54], [3.451, 5.55, 22.014], [8.702, 6.664, 21.728], [1.758, 1.4, 19.32], [1.697, 4.242, 19.417], [8.7, 1.416, 21.727], [10.319, 6.551, 17.899], [8.478, 9.617, 15.319], [3.455, 9.436, 23.491], [10.454, 6.991, 23.543], [1.59, 2.762, 17.811], [8.62, 9.153, 19.193], [5.208, 9.384, 21.534], [5.201, 1.412, 21.73], [8.55, 7.554, 17.779], [8.704, 8.137, 23.117], [6.95, 5.549, 22.017], [0.673, 3.616, 15.106], [10.436, 5.357, 19.721], [3.45, 0.3, 22.013], [6.94, 4.182, 23.494], [1.707, 9.385, 21.53], [5.356, 7.78, 17.687], [5.197, 2.888, 23.119], [8.616, 4.848, 17.834], [0.23, 0.108, 19.96], [5.107, 9.146, 19.319], [8.691, 4.136, 21.536], [6.954, 6.99, 23.545], [1.697, 4.134, 21.533], [3.56, 6.632, 17.634], [10.442, 4.182, 23.49], [3.446, 4.185, 23.491], [3.413, 3.688, 15.841], [2.17, 7.79, 9.944], [7.99, 6.014, 13.109], [3.208, 6.772, 15.741], [0.719, 5.774, 13.296], [5.095, 2.614, 17.675], [5.081, 5.252, 17.992], [1.805, 5.271, 17.641], [8.127, 1.903, 16.97], [5.516, 9.302, 15.309], [0.617, 1.87, 13.899], [0.047, 0.804, 15.545], [7.001, 8.308, 15.992], [1.827, 3.823, 16.455], [1.928, 7.278, 14.384], [8.924, 0.369, 16.507], [8.59, 4.753, 14.255], [1.367, 7.916, 17.535], [0.286, 8.686, 14.508], [10.291, 5.069, 14.648], [7.581, 4.372, 15.976]]}, "structure_after_r2SCAN": {"cell_angstrom": [10.5, 10.5, 29.0], "elements": "O Si O O Si O O O Si O O O Si Si O O Si O O Si Si Si O O O O O O O Si Si O O Si O Si Si O Si O O O O O O O Si O O Si O Si O Si O Si O O O Si O O O Si O O Si Si O O O O O O Hf O O Hf O Hf O Hf O O Hf O O O O O O Hf O O Hf Hf O O Hf O Hf O O O O O O Hf Hf Hf O Hf O Hf Hf O Hf O O O O Hf O O O Hf Hf O O Hf O O O Hf O O Hf O O O Hf O O O O Al O O O O O O O Sc O Sc Al Sc Al O O O Al Sc", "tags": "11101001111001111000000001101101110011010000100011111010011010010000101122212222121121212211212111112211211111222112112211221221122212111222122111111111111111111111", "positions_angstrom": [[4.088, 0.85, 15.406], [8.818, 8.668, 14.0], [6.082, 6.203, 9.388], [5.727, 4.44, 7.543], [4.263, 2.386, 15.955], [9.86, 3.636, 6.144], [4.069, 10.345, 7.882], [7.441, 1.234, 11.227], [2.012, 0.997, 11.179], [6.82, 3.719, 9.828], [0.215, 7.731, 11.586], [3.89, 1.062, 5.54], [5.192, 7.603, 6.328], [7.204, 2.088, 9.85], [0.953, 5.465, 10.572], [3.332, 5.651, 9.296], [1.79, 6.255, 9.435], [2.062, 2.992, 5.892], [9.553, 6.292, 6.301], [6.739, 4.906, 8.701], [4.602, 10.347, 6.337], [10.162, 10.208, 6.769], [0.714, 2.523, 8.08], [4.682, 3.587, 5.455], [3.867, 2.398, 7.798], [6.281, 6.164, 12.119], [2.035, 1.595, 12.656], [0.279, 1.008, 5.972], [8.747, 2.09, 9.205], [8.575, 8.774, 9.604], [3.622, 2.554, 6.178], [2.631, 7.741, 12.575], [5.617, 3.047, 15.406], [8.685, 0.305, 11.791], [6.201, 0.14, 6.504], [4.479, 6.776, 9.171], [6.254, 7.161, 10.915], [0.708, 1.609, 10.411], [4.22, 1.172, 8.824], [3.301, 1.18, 10.148], [7.399, 4.626, 5.567], [4.439, 8.884, 5.63], [8.222, 4.952, 8.014], [5.248, 6.187, 5.533], [5.829, 1.418, 9.208], [1.017, 6.368, 8.009], [5.783, 4.693, 5.951], [9.318, 7.638, 8.637], [2.448, 9.219, 15.505], [0.008, 6.114, 11.77], [6.297, 7.624, 19.543], [3.955, 9.804, 15.912], [8.324, 9.567, 12.759], [8.778, 4.847, 6.468], [9.268, 9.919, 10.512], [7.301, 9.563, 7.007], [8.658, 9.953, 6.228], [8.979, 5.707, 11.633], [7.568, 7.972, 10.608], [10.303, 7.266, 7.393], [9.669, 1.262, 12.601], [10.142, 0.188, 8.324], [4.367, 7.405, 7.698], [1.745, 8.338, 11.391], [7.586, 9.566, 8.61], [0.325, 8.695, 6.739], [10.347, 1.604, 9.091], [0.586, 2.57, 6.464], [-0.782, 5.778, 15.928], [6.732, 8.081, 6.605], [8.015, 7.269, 13.942], [4.813, 7.767, 10.437], [8.037, 8.966, 21.419], [4.537, 6.243, 21.618], [1.038, 7.717, 23.004], [9.408, 9.444, 17.523], [2.779, 1.321, 23.428], [9.784, -0.119, 21.898], [4.53, 3.714, 21.422], [9.784, 5.13, 21.905], [6.269, 4.797, 19.806], [4.539, 7.716, 23.009], [2.762, 4.944, 19.742], [6.968, 9.592, 17.412], [6.285, -0.121, 21.905], [9.71, 7.586, 19.487], [6.283, 1.319, 23.433], [6.186, -0.324, 19.73], [9.787, 9.012, 23.371], [1.035, 6.242, 21.616], [6.311, 2.319, 19.423], [8.123, 3.28, 19.365], [1.034, 0.993, 21.612], [6.376, 5.948, 16.052], [8.031, 2.466, 23.009], [0.977, 8.601, 19.323], [2.652, -0.357, 19.884], [2.772, 7.61, 19.215], [6.231, 6.019, 18.191], [1.408, 10.092, 17.864], [1.032, 2.465, 23.005], [6.29, 9.012, 23.381], [1.745, 9.912, 11.275], [-0.573, 2.383, 19.599], [2.787, 6.573, 23.428], [4.322, 9.968, 17.554], [2.608, 2.415, 19.661], [4.4, 3.442, 19.332], [6.035, 0.827, 18.052], [0.503, 9.353, 16.285], [9.784, 1.318, 23.429], [2.785, 5.13, 21.903], [8.036, 6.243, 21.617], [1.121, 1.023, 19.206], [1.055, 3.85, 19.306], [8.034, 0.996, 21.616], [9.708, 6.184, 17.833], [8.055, 9.403, 15.224], [2.789, 9.015, 23.38], [9.788, 6.57, 23.432], [1.009, 2.406, 17.692], [8.03, 8.748, 19.124], [4.542, 8.964, 21.423], [4.535, 0.992, 21.619], [7.935, 7.193, 17.69], [8.038, 7.716, 23.006], [6.284, 5.128, 21.906], [0.289, 3.393, 14.957], [9.779, 4.937, 19.586], [2.784, -0.121, 21.902], [6.275, 3.761, 23.383], [1.041, 8.964, 21.418], [4.731, 7.374, 17.641], [4.531, 2.467, 23.008], [7.884, 4.477, 17.734], [-0.417, -0.294, 19.835], [4.51, 8.723, 19.238], [8.026, 3.716, 21.425], [6.289, 6.569, 23.434], [1.032, 3.714, 21.422], [2.965, 6.237, 17.614], [9.777, 3.761, 23.379], [2.78, 3.764, 23.38], [2.907, 3.186, 15.704], [2.142, 7.773, 9.894], [7.806, 5.844, 12.93], [2.722, 6.336, 15.683], [0.482, 5.734, 13.307], [4.514, 2.175, 17.601], [4.47, 4.834, 17.868], [1.229, 4.895, 17.526], [7.745, 1.546, 17.199], [5.053, 8.872, 15.214], [0.486, 1.611, 13.94], [-0.359, 0.531, 15.542], [6.629, 8.0, 15.905], [1.362, 3.484, 16.372], [1.85, 7.318, 14.312], [8.478, 0.074, 16.508], [8.254, 4.528, 14.014], [0.807, 7.52, 17.452], [-0.088, 8.448, 14.401], [9.948, 4.87, 14.504], [7.146, 4.202, 15.76]]}, "run_times": ["melt and quench of 2 cells with the learned potential PET-MAD, 64 runs (164 atoms): 2,060 to 5,225 s each on 4 vCPUs (AMD EPYC, Intel Xeon).", "r²SCAN relaxation, 128 runs (164 atoms): 98 to 963 s each on 16 vCPUs (AMD EPYC, Intel Xeon).", "HSE06 single point, 4 runs (164 atoms): 377 to 1,376 s each on 16 vCPUs (AMD EPYC, Intel Xeon)."]}